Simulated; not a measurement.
{"formula": "Sr12Au6In", "space_group": "Im-3", "property": "orbital make-up of the electronic states", "method": {"name": "r²SCAN, with Löwdin's projections of the states", "program": "our DFT code", "known_error": "In our tests on 61 crystals, our DFT code and VASP agreed within 0.05 eV on a centre and 1 point on a share nine times in ten, but another choice of orbitals often changes a share by 10 to 60% of itself, and typically moves a centre by 0.1 eV, or by 0.3 for an early metal's d and 0.7 for a metal's p."}, "notes": ["Our DFT code projects the states on free atoms' orbitals, made orthogonal by Löwdin's method, and our own script averages over energy, so counts and shares are approximate.", "A shell's centre is the mean energy of the middle 80% of its filled states, over all its element's atoms, and its marks are the means around their 10% and 90% points. Its count includes its share of the bonds, so a formally empty shell has one too.", "Energies are from the Fermi level, and states are counted down to −12 eV, or −17 for In 5s and In 5p. A shell may have gaps between its marks, so its centre is a mean and needn't be a level. Weight in a distant band can pull a mark far out, and the centre too.", "Densities of states are of both spins, and are converged to about 5%, except beside narrow peaks and in dips. Those at the Fermi level are averaged over about 0.1 eV, so beside a steep edge they take in its tail.", "The rest of the states lies in shells that aren't named, such as most elements' outer s, or in no orbital, as between the atoms. Most metals' empty p shells aren't projected on, so their neighbours' counts and shares take in part of that weight.", "The empty d shell of Sr is projected on for the shares, and not for the counts.", "The d shell of Sr is wide enough to take in part of the neighbours' states, so its weight at the Fermi level can be too high.", "These states are calculated without spin–orbit coupling, which would split Au 5d and In 5p."], "structure": {"cell": {"a": 11.135}, "sites": [["Sr", "24g", 0, 0.1778, 0.3025], ["Au", "12e", 0.1271, 0, 0.5], ["In", "2a", 0, 0, 0]], "relaxed_in": "r²SCAN", "starting_structure": "a calculated one from the Alexandria database"}, "values": {"filled_shells": {"Au 5d": {"electrons_per_atom": 9.9, "centre_eV": -4.76, "lower_mark_eV": -5.4, "upper_mark_eV": -4.2}, "In 5s": {"electrons_per_atom": 1.7, "centre_eV": -4.8, "lower_mark_eV": -5.3, "upper_mark_eV": -2.7}, "In 5p": {"electrons_per_atom": 3.6, "centre_eV": -0.8, "lower_mark_eV": -1.8, "upper_mark_eV": -0.2}}, "states_at_the_fermi_level_per_eV_per_atom": 0.81, "mean_states_per_eV_per_atom_in_ranges_from_the_fermi_level": {"−1.5 to 0 eV": 0.48, "−0.3 to 0 eV": 0.68, "0 to 0.3 eV": 0.98, "0 to 1.5 eV": 0.84}, "shares_at_the_fermi_level_percent": {"Sr 4d": 61, "In 5p": 9, "Au 5d": 1, "the rest": 29}, "states_at_the_fermi_level_per_eV_per_atom_of_its_element": {"Sr 4d": 0.78, "Au 5d": 0.036, "In 5s": 0.009, "In 5p": 1.35}}, "ground_state": {"method": "r²SCAN", "program": "our DFT code", "energy_above_hull_meV_per_atom": 58, "magnetic_order": "none"}, "notes_on_the_results": {"notes": ["Within 1.5 eV of the Fermi level the density of states, per eV and atom and averaged over about 0.1 eV, is highest (1.33) at +1.45 eV. Within 1.5 eV of the Fermi level it is lowest (0.17) at −1.35 eV."]}, "run_times": {"this_property": ["Our DFT code, r²SCAN single point with density of states, 2 runs (19 atoms, 5×5×5 k-mesh, 9×9×9 k-mesh for the density of states): 45 to 57 s each on 16 vCPUs (Intel Xeon).", "Of these, the runs added for the analysis of the shells (methods run: r²SCAN) used 12 vCPU-minutes.", "Of these, the runs added for the analysis of the Fermi level (methods run: r²SCAN) used 15 vCPU-minutes.", "A calculation may also rest on runs that weren't added for it."]}}